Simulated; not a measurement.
{"formula": "MgZr3Rh4", "space_group": "R-3m", "property": "Bader charges", "method": {"name": "r²SCAN, with Bader's analysis of the density", "program": "our DFT code", "known_error": "In our tests on over 100 crystals, our DFT code's and VASP's mean charges of an element differed by 0.01 e in the median, and by about 0.3 e at most, in perchlorates, where our DFT code's match a calculation with all the electrons."}, "notes": ["Sites are numbered by element in the order of the structure's list, and are given only where an element's atoms differ by 0.05 e or more.", "A Bader charge is not an oxidation state: in a salt it's usually smaller, and in an alloy it also counts how the atoms share the space.", "Our own script averages the atoms' charges, and gives any maximum of the density on a bond between two like atoms of a non-metal or metalloid to those atoms.", "Electrons between the atoms, as in an electride, count as an atom's unless the density has a maximum there."], "structure": {"cell": {"a": 4.595, "c": 22.468}, "sites": [["Mg", "3a", 0, 0, 0], ["Zr", "3b", 0, 0, 0.5], ["Zr", "6c", 0, 0, 0.2553], ["Rh", "6c", 0, 0, 0.1287], ["Rh", "6c", 0, 0, 0.3791]], "relaxed_in": "r²SCAN", "starting_structure": "a calculated one from the Alexandria database"}, "values": {"mean_charges_e": {"Mg": 1.57, "Zr": 1.65, "Rh": -1.63}, "charges_of_unlike_sites_e": {"Rh1": -1.48, "Rh2": -1.77}, "mean_basin_volumes_Å3": {"Mg": 5.6, "Zr": 13.2, "Rh": 23.0}}, "ground_state": {"method": "r²SCAN", "program": "our DFT code", "energy_above_hull_meV_per_atom": 37, "magnetic_order": "none"}, "run_times": {"this_property": ["Our DFT code, r²SCAN single point with Bader charges (8 atoms, 864 k-points): 17 s on 4 vCPUs (AMD EPYC)."]}}